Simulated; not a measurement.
{"film": "amorphous InGaZnO₄ of low density (5.24 g/cm³)", "defect": "one added H", "method": "Plane-wave PAW DFT in VASP 6.6.1, with the potentials In_d, Ga_d_GW, Zn, O and H, at 450 eV, in a periodic amorphous cell of about 72 metal atoms, made self-consistent at the one k-point (¼, ¼, ¼). Each run begins with a rough one in PBEsol, which in a charged cell gives a BRMIX warning, as it starts from neutral atoms. Every run is a single point at a structure that r²SCAN relaxed in our DFT code, in a cell that a learned potential had quenched. A defect's structure is a minimum from a search about one site. It needn't be the lowest there, nor its charge the stable one. The cell has one defect for about 100 O, and a uniform background cancels any charge. Its O are matched to the perfect film's by the least movement, which also names any vacant site, and a distance from the defect is from the nearest of that site and its H. r²SCAN and LAK are meta-GGAs, and HSE06 is a screened hybrid. A quadrupole coupling, as NMR sees it, is C_Q = eQV_zz/h, where V_zz is the largest principal value in size of the electric field gradient at the nucleus, with the atoms at rest and no spin. η is that tensor's asymmetry, from 0 to 1, and near 1 the sign of C_Q means little. Q is 2.85783 for ²H, −25.58 for ¹⁷O, 772 for ¹¹⁵In, 107 for ⁷¹Ga and 122 for ⁶⁷Zn, in mb (Pyykkö, Mol. Phys. 116, 1328, 2018), the last good to 8%. The cores are frozen, so their polarisation is left out. The atoms described are any H, any hydroxyl's O, the nearest metal to any H on metal and, where electrons are trapped, the nearby metal or pair of metals whose spheres gain most s electrons in r²SCAN. Beside an H, those must also match the metals that hold the electrons in our DFT code. If that leaves no O or no metal, the most changed one is added, which is that within 4 Å whose 1s level the defect moves most, up or down. In, Ga and Zn count as bonded to O within 2.65, 2.35 and 2.5 Å, and to H within 2.45, 2.2 and 2.25, and H to O within 1.3.", "film's_making": "The film is modelled by 8 cubic, periodic and stoichiometric cells of 168 atoms, with no surface and no hydrogen of their own. A learned potential cooled each from a melt, at 10 K/ps from 1,900 to 700 K, in a swollen box that it then released, which left it less dense, with wider voids. r²SCAN relaxed the cells to zero pressure, though a cube keeps a shear stress of about 1 GPa, and aged them: it put a vacancy (neutral, and +2) or a proton at each O, or a hydride beside each metal atom, relaxed, undid that and relaxed again, and kept any form that was over 0.04 eV lower with no O–O or metal–metal bond. A wider search can still find lower ones. A sputtered or ALD film isn't made so, and its structure may differ.", "known_errors": "Against PySCF's r²SCAN with all electrons in 11 small molecules, the gradients at In, Ga and Zn were on average 10 to 12% too small with the usual potentials, and 2 to 4% with semicore ones, which free the next s and p shells. With either they were about 4% too small at O, and 3% too large at H. In four cells of amorphous InGaZnO₄, semicore potentials raised In's by 10%, Ga's by 9% and Zn's by 4%. No value here is corrected for that. In five defects' cells with the usual potentials, a cutoff of 600 eV or four k-points moved an element's in r²SCAN by under 1% on average. No larger cell was tried, and no second code has repeated a film.", "lab_check": "Against seven measured couplings of Zn, Ga and O in crystalline oxides and hydroxides, r²SCAN's median miss was 20%, which misses our bar of 15%, LAK's 20% and HSE06's 18%. r²SCAN's were 20 to 26% too small at three Ga, 43% at the one Zn, and up to 17% too large at three O. With semicore potentials, which we tried afterwards, its median miss was 18%. We found none at In or H, or in a film.", "series": "Quadrupole couplings: added H atoms in amorphous InGaZnO₄ of low density (5.24 g/cm³)", "cell": {"name": "cell 6, site 162, from a search of the whole cell", "atoms_with_no_defect": "In24 Ga24 Zn24 O96", "side_Å": 13.49, "film's_density_g/cm³": 5.24}, "charge": "−1", "hydrogen_is": "a hydroxyl", "atoms_within_4_Å_of_the_defect_or_described_below,_by_their_numbers_in_this_cell,_xyz_in_Å": "H 168: 0.00 0.00 0.00; O 162: 0.27 0.04 -0.92; Zn 53: -0.17 -1.57 -2.02; In 1: -0.54 1.72 -1.96; O 122: 0.65 3.21 0.66; O 101: 0.90 -3.22 0.36; O 89: 3.24 -1.08 0.24; Ga 37: 2.33 -2.48 -0.51; Ga 31: -0.74 -3.33 -0.57; O 150: 1.40 2.43 -2.06; O 75: -2.53 0.81 -2.25; Zn 57: 3.48 0.42 -0.84; O 96: -3.50 -0.73 0.59; O 138: -1.83 3.04 -0.89; O 157: -0.52 -0.47 -3.59; Ga 33: 2.07 3.09 -0.44; O 117: 2.00 -2.19 -2.34", "about_this_form": ["Unlike most, this form came from a search of the whole cell, and its H lies within 3.5 Å of the site.", "Its H is bonded as at charge +1, and metals nearby trap the two further electrons. Except in Ga-rich films with no In, such forms nearly always lie over their site's form at +1 in HSE06, even with the Fermi level at the conduction edge.", "The film doesn't go back once this defect is undone, so its changes include a lasting rearrangement."], "nuclei": [{"nucleus": "²H of atom 168", "is": "a hydroxyl's H", "neighbours_(and_how_many_O_each_metal_has)": "nearest O at 0.963 and 3.34 Å; its O has Zn at 2.00 Å (3 O), In at 2.14 Å (5 O)", "C_Q_MHz": {"r²SCAN": 0.313, "LAK": 0.314, "HSE06": 0.314}, "η": {"r²SCAN": 0.04, "LAK": 0.04, "HSE06": 0.04}}, {"nucleus": "¹⁷O of atom 162", "is": "a hydroxyl's O", "neighbours_(and_how_many_O_each_metal_has)": "Zn at 2.00 Å (3 O), In at 2.14 Å (5 O); H at 0.963 Å", "from_the_defect_Å": 0.96, "in_the_perfect_film": "Zn at 1.89 Å (4 O), Zn at 1.99 Å (4 O), In at 2.08 Å (5 O)", "moved_from_there_Å": 0.54, "in_the_perfect_film_in_r²SCAN": {"C_Q_MHz": 5.29, "η": 0.44}, "C_Q_MHz": {"r²SCAN": -6.91, "LAK": -7.08, "HSE06": -6.93}, "η": {"r²SCAN": 0.68, "LAK": 0.6, "HSE06": 0.71}}, {"nucleus": "⁷¹Ga of atom 31", "is": "a metal with a share of the trapped electrons", "neighbours": "O at 1.87, 1.89 and 1.92 Å; nearest metal Zn at 2.35 Å", "from_the_defect_Å": 3.46, "in_the_perfect_film": "O at 1.80, 1.80, 1.82 and 1.92 Å; nearest metal Ga at 2.90 Å", "moved_from_there_Å": 0.27, "s_electrons_gained_in_r²SCAN": 0.1, "in_the_perfect_film_in_r²SCAN": {"C_Q_MHz": 26.9, "η": 0.28}, "C_Q_MHz": {"r²SCAN": -24.9, "LAK": -25.7, "HSE06": -26.1}, "η": {"r²SCAN": 0.98, "LAK": 0.94, "HSE06": 0.96}}, {"nucleus": "⁶⁷Zn of atom 53", "is": "a metal with a share of the trapped electrons", "neighbours": "O at 1.95, 2.00 and 2.27 Å; nearest metal Ga at 2.35 Å", "from_the_defect_Å": 2.57, "in_the_perfect_film": "O at 1.89, 1.93, 1.96 and 2.11 Å; nearest metal Ga at 2.93 Å", "moved_from_there_Å": 0.44, "s_electrons_gained_in_r²SCAN": 0.08, "in_the_perfect_film_in_r²SCAN": {"C_Q_MHz": 27.4, "η": 0.96}, "C_Q_MHz": {"r²SCAN": -29.3, "LAK": -30.1, "HSE06": -31.1}, "η": {"r²SCAN": 0.89, "LAK": 0.88, "HSE06": 0.85}}], "other_atoms_within_4_Å": {"columns": "the atom (and its neighbours), its distance from the defect in Å, C_Q in MHz in the perfect film in r²SCAN, the same here in r²SCAN, LAK and HSE06, and η here in r²SCAN", "rows": ["In 1 (5 O) 2.67 349 279 275 292 0.52", "O 122 (InGaZn) 3.34 3.96 3.85 3.55 3.98 0.48", "O 101 (Ga2Zn) 3.36 -3.87 3.88 3.56 3.99 0.53", "O 89 (GaZn2) 3.42 5.40 5.12 4.65 5.29 0.20", "Ga 37 (4 O) 3.44 -15.4 17.8 17.8 18.6 0.97", "O 150 (In2Ga) 3.48 4.49 3.76 3.42 3.97 0.53", "O 75 (In4) 3.48 1.81 2.27 2.05 2.44 0.81", "Zn 57 (3 O, was 4 O) 3.61 10.4 53.0 53.9 53.4 0.19", "O 96 (InGa2) 3.63 4.68 4.65 4.37 4.73 0.20", "O 138 (In3) 3.66 4.72 4.45 4.08 4.70 0.62", "O 157 (InGaZn) 3.66 3.24 2.33 2.14 2.47 0.59", "Ga 33 (4 O) 3.74 13.4 14.3 14.4 14.9 0.94", "O 117 (InGa2Zn) 3.77 -3.32 -3.42 -3.26 -3.57 0.33"]}, "run_times": ["r²SCAN ground state, with core levels and field gradients, in VASP, 2 runs (168 to 169 atoms): 827 to 1,134 s each on 16 vCPUs (AMD EPYC, Intel Xeon).", "LAK ground state, with core levels and field gradients, in VASP (169 atoms): 1,516 s on 16 vCPUs (AMD EPYC).", "HSE06 ground state, with core levels and field gradients, in VASP (169 atoms): 2,897 s on 16 vCPUs (AMD EPYC)."]}